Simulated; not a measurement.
{"material": "amorphous Hf₇₃Zr₂₀La₇ oxide", "family": "amorphous high-κ oxides", "design": {"base": "Hf", "second": "Zr", "second_percent": 20, "third": "La", "third_percent": 7, "fourth": null, "fourth_percent": 0, "nitrogen": 0}, "nominal_atomic_percent": {"Hf": 24.62, "La": 2.36, "O": 66.27, "Zr": 6.75}, "method": "One cell of this glass, which learned potentials quenched from the melt and DFT then relaxed. One cell's values scatter about the glass's. Springs kept the hot anions from pairing. So fast a quench leaves more disorder than a real glass has, and the composition may really crystallise or unmix. VASP then calculated the cells in r²SCAN+rVV10 at one k-point, without spin. A cell counts as relaxed if no force is over 0.15 eV/Å. A learned potential proposes how the ions follow a strain or a field, and directions in which it slides are pinned. That can leave one cell's modulus a fifth too high. The moduli are Voigt's averages, an upper bound. Neighbours are counted within 1.32 times the cation's usual distance to its three nearest anions, and their means are over the cations. The mean bond length averages each kind of bond's median. The formation energy is from the elements' crystals and molecules, whose runs had their own cutoff and k-meshes, with no correction. The electrons' responses are plain r²SCAN's. The spectrum is of independent electrons on a finer mesh, with the empty bands raised by HSE06's shift. Tauc's line is fitted where α is 30,000 to 200,000 per cm, and no gap is given where it ends well below the cells' lowest transitions. The index is at 633 nm, from ε∞ in a finite field, with that spectrum's dispersion.", "check_against_measurements": {"summary": "Against measurements on dense films and bulk glasses of oxides and oxynitrides, this method's mean error, and its root-mean-square error in a change, were: density 1% low and 5% (45 cases); Young's modulus 18% low and 21% (29 cases); index 1% high and 3% (34 cases); dielectric constant κ 3% low and 37% (76 cases); Tauc gap 13% low and 23% (31 cases, and 1 with no value). Over amorphous materials of all sorts, they were 1% high and 2% for 50 bond lengths, and 1% high and 13% for 53 coordination numbers. No formation energy or thermal conductivity was compared.", "properties": {"density": {"bar": "met", "least_change_taken_as_resolved": "12%"}, "Young's modulus": {"bar": "missed, with an error in a change of 21% (23% among films), against a bar of 11% and 64% for predicting no change", "least_change_taken_as_resolved": "26%"}, "refractive index": {"bar": "missed, with an error in a change of 4.1% among films, against a bar of 3.5% and 19% for predicting no change", "least_change_taken_as_resolved": "7%"}, "dielectric constant κ": {"bar": "missed, with an error in a change of 37% (45% among films), against a bar of 15% and 90% for predicting no change", "least_change_taken_as_resolved": "57%"}, "Tauc gap": {"bar": "missed, with an error in a change of 23%, against a bar of 9% and 39% for predicting no change", "least_change_taken_as_resolved": "26%"}, "mean bond length": {"bar": "missed, with an error in a change of 2.7% among films, against a bar of 2% and 22% for predicting no change", "least_change_taken_as_resolved": "4%"}, "mean coordination number": {"bar": "missed, with an error in a change of 13% (15% among films), against a bar of 10% and 69% for predicting no change", "least_change_taken_as_resolved": "17%"}}}, "atoms_in_the_cell": {"Hf": 25, "La": 2, "O": 67, "Zr": 7}, "density_g_per_cm3": 8.212, "youngs_modulus_gpa": 148.095, "mean_coordination": 6.324, "mean_bond_length_angstrom": 2.137, "formation_energy_ev_per_atom": -3.704, "static_dielectric_constant": 18.881, "refractive_index": 2.09, "tauc_gap_ev": 5.351, "bulk_modulus_gpa": 129.636, "shear_modulus_gpa": 56.542, "electronic_dielectric_constant": 4.237, "hse06_gap_between_levels_at_gamma_ev": 5.078, "failures": [], "structure_from_the_learned_potential": {"cubic_cell_side_angstrom": 11.007, "positions_angstrom": {"Hf": [[1.769, 0.528, 0.971], [3.148, 9.367, 3.126], [9.498, 5.222, 7.045], [8.349, 4.475, 3.578], [1.865, 8.056, 0.391], [3.89, 0.603, 6.21], [4.996, 4.078, 8.38], [5.525, 9.491, 0.887], [2.4, 1.577, 8.784], [6.372, 7.314, 7.194], [7.988, 4.247, 10.648], [2.905, 5.685, 2.962], [0.031, 9.904, 9.44], [10.489, 2.598, 9.577], [5.271, 4.085, 5.27], [6.974, 10.444, 4.511], [3.831, 9.189, 9.102], [8.331, 0.031, 10.733], [0.113, 2.834, 2.633], [6.018, 7.443, 3.695], [2.285, 3.874, 0.35], [1.946, 3.82, 5.783], [10.234, 9.909, 2.524], [10.929, 6.034, 1.616], [4.017, 1.83, 3.133]], "La": [[1.5, 5.828, 8.738], [10.584, 0.991, 5.842]], "O": [[0.32, 3.027, 0.549], [7.691, 6.391, 3.086], [0.149, 0.792, 2.321], [9.472, 4.316, 9.076], [8.848, 2.071, 10.723], [3.959, 7.374, 3.708], [5.178, 2.406, 1.556], [5.775, 10.964, 6.301], [9.08, 2.443, 3.223], [10.156, 1.807, 7.812], [8.361, 10.645, 2.997], [6.559, 3.547, 3.869], [6.217, 3.437, 9.971], [1.542, 7.158, 2.255], [3.609, 4.613, 6.82], [6.653, 0.513, 0.896], [5.961, 7.45, 1.581], [10.141, 10.345, 0.375], [6.872, 8.476, 5.187], [10.7, 9.694, 4.485], [0.259, 9.94, 7.38], [2.104, 1.908, 6.798], [0.8, 2.727, 4.533], [3.566, 4.694, 9.84], [4.678, 10.639, 10.329], [4.221, 2.319, 5.287], [1.432, 3.365, 9.297], [2.109, 9.85, 10.332], [5.354, 8.308, 10.178], [8.368, 0.089, 5.88], [3.796, 5.391, 1.181], [4.418, 8.268, 7.257], [8.851, 4.354, 5.462], [10.274, 6.976, 6.477], [10.209, 4.772, 2.949], [7.023, 8.964, 7.99], [7.593, 9.16, 0.445], [7.678, 3.792, 1.541], [6.863, 0.754, 9.326], [4.354, 2.091, 8.559], [9.863, 7.891, 1.947], [5.375, 6.083, 8.579], [3.765, 3.999, 3.697], [3.683, 8.545, 1.257], [2.253, 8.68, 4.938], [1.864, 7.471, 7.175], [0.276, 8.043, 10.047], [1.195, 5.75, 0.022], [6.914, 5.966, 10.756], [3.05, 7.403, 9.856], [0.769, 0.843, 9.897], [6.219, 3.661, 6.9], [5.978, 1.0, 3.676], [9.094, 10.402, 8.982], [1.402, 9.661, 1.935], [7.871, 6.162, 7.538], [3.084, 1.89, 10.774], [3.32, 0.053, 4.396], [2.135, 5.725, 4.911], [3.127, 10.761, 7.927], [5.506, 9.422, 3.144], [5.45, 6.228, 5.408], [1.44, 4.546, 2.211], [3.614, 0.064, 1.888], [0.533, 4.501, 6.927], [2.264, 2.231, 2.107], [9.286, 5.75, 0.468]], "Zr": [[7.199, 1.941, 2.372], [7.971, 7.235, 1.072], [5.256, 1.605, 10.576], [7.427, 10.798, 7.682], [4.869, 6.364, 10.654], [3.317, 7.184, 5.857], [0.415, 8.497, 6.019]]}}, "structure_relaxed_by_dft": {"cubic_cell_side_angstrom": 10.926, "positions_angstrom": {"Hf": [[1.777, 0.498, 0.934], [3.106, 9.254, 3.12], [9.412, 5.11, 7.015], [8.264, 4.439, 3.536], [1.826, 7.974, 0.391], [3.83, 0.556, 6.148], [4.954, 4.087, 8.324], [5.432, 9.457, 0.885], [2.38, 1.593, 8.692], [6.382, 7.295, 7.132], [7.937, 4.225, 10.571], [2.863, 5.651, 2.955], [0.026, 9.824, 9.342], [10.409, 2.564, 9.517], [5.265, 4.036, 5.256], [6.918, 10.366, 4.472], [3.788, 9.097, 8.997], [8.258, 0.012, 10.651], [0.106, 2.807, 2.599], [5.999, 7.379, 3.674], [2.288, 3.849, 0.341], [1.946, 3.802, 5.694], [10.165, 9.835, 2.488], [10.835, 5.988, 1.647], [3.988, 1.815, 3.114]], "La": [[1.321, 5.849, 8.681], [10.53, 0.976, 5.756]], "O": [[0.306, 3.046, 0.533], [7.666, 6.354, 3.054], [0.142, 0.778, 2.267], [9.428, 4.298, 9.026], [8.779, 2.054, 10.689], [3.944, 7.292, 3.712], [5.119, 2.41, 1.537], [5.722, 10.84, 6.222], [9.019, 2.415, 3.211], [10.041, 1.791, 7.745], [8.296, 10.605, 2.924], [6.48, 3.488, 3.805], [6.166, 3.436, 9.903], [1.528, 7.126, 2.303], [3.606, 4.63, 6.729], [6.563, 0.497, 0.876], [5.915, 7.404, 1.573], [10.079, 10.235, 0.343], [6.896, 8.398, 5.152], [10.623, 9.604, 4.443], [0.264, 9.891, 7.289], [2.105, 1.894, 6.704], [0.808, 2.685, 4.479], [3.54, 4.676, 9.773], [4.6, 10.573, 10.213], [4.274, 2.252, 5.266], [1.415, 3.366, 9.218], [2.063, 9.767, 10.278], [5.302, 8.265, 10.108], [8.313, 0.121, 5.793], [3.796, 5.302, 1.216], [4.441, 8.238, 7.178], [8.696, 4.302, 5.43], [10.28, 6.866, 6.566], [10.143, 4.74, 2.99], [6.987, 8.945, 7.956], [7.515, 9.111, 0.433], [7.622, 3.781, 1.539], [6.812, 0.784, 9.261], [4.321, 2.093, 8.467], [9.81, 7.839, 1.909], [5.342, 6.075, 8.511], [3.641, 3.96, 3.792], [3.641, 8.42, 1.249], [2.269, 8.615, 4.941], [1.92, 7.492, 7.196], [0.268, 7.941, 9.887], [1.218, 5.76, 0.072], [6.871, 5.942, 10.662], [3.016, 7.336, 9.777], [0.765, 0.842, 9.814], [6.219, 3.63, 6.88], [5.922, 0.971, 3.625], [9.029, 10.339, 8.894], [1.389, 9.583, 1.929], [7.857, 6.14, 7.556], [3.051, 1.88, 10.685], [3.231, 0.067, 4.321], [2.035, 5.735, 4.886], [3.056, 10.677, 7.868], [5.449, 9.341, 3.148], [5.464, 6.172, 5.381], [1.424, 4.498, 2.208], [3.64, 0.016, 1.837], [0.511, 4.415, 6.861], [2.248, 2.197, 2.082], [9.24, 5.692, 0.462]], "Zr": [[7.163, 1.9, 2.343], [7.909, 7.194, 1.034], [5.21, 1.608, 10.484], [7.388, 10.778, 7.606], [4.818, 6.332, 10.591], [3.332, 7.07, 5.854], [0.432, 8.41, 5.979]]}}, "run_times": ["melt and quench on the learned potential PET-MAD-S 1.6 (with VASP's single points, to correct its pressure), 6 runs (100 to 101 atoms): 5,887 to 10,262 s each on 4 vCPUs (AMD EPYC).", "r²SCAN+rVV10 relaxation in VASP, 6 runs (100 to 101 atoms): 526 to 3,192 s each on 16 vCPUs (AMD EPYC).", "r²SCAN response to a field in VASP, 4 runs (100 to 101 atoms): 1,497 to 3,892 s each on 16 vCPUs (AMD EPYC, Intel Xeon).", "r²SCAN+rVV10 force constants in VASP, 4 runs (100 to 101 atoms): 859 to 1,327 s each on 16 vCPUs (AMD EPYC, Intel Xeon).", "r²SCAN+rVV10 elastic constants in VASP, 6 runs (100 to 101 atoms): 915 to 2,142 s each on 16 vCPUs (AMD EPYC).", "HSE06 levels in VASP, 4 runs (100 to 101 atoms): 380 to 480 s each on 16 vCPUs (AMD EPYC).", "r²SCAN optical spectrum in VASP, 4 runs (100 to 101 atoms): 796 to 1,378 s each on 16 vCPUs (AMD EPYC, Intel Xeon)."]}